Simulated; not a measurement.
{"formula": "NiCu", "space_group": "R-3m", "property": "optical response and colour of a metal", "method": {"name": "r²SCAN", "program": "dft", "known_error": "In our tests on 21 metals, its reflectance near 633 nm missed the measured one by 4 percentage points in the median, but by 19 to 28 in copper, TiN and AuAl₂, and in an earlier test by 38 in VN."}, "notes": ["The spectrum is that of independent particles, without local fields or spin–orbit coupling. The free electrons' damping isn't calculated, but taken as 0.1 eV. The transitions between bands are smeared by 0.1 eV, and their lifetimes, which would smooth peaks and dips, are left out.", "A reflectance is a flat surface's at normal incidence, and the colour is that of its mirror reflection in daylight. They and ε are means over polarisations. The film is free-standing and has that mean ε, and the sunlight is AM1.5G. The sphere is far smaller than the wavelength, and a value for a range is a mean over photon energy.", "r²SCAN puts the filled d bands of Cu too high, so any transitions from them begin too low, in a true metal by some tenths of an eV. These are the figures of the magnetic order that is given, and can change much with that order. The plasma energy and colour can be far off if the moments are false.", "The lowest plasmon is taken as the first energy at which ε₁ rises through zero with an ε₂ under 2, or under 5 if that zero is sharp."], "caution": "The crystal's structure or ground state is in some doubt; see the notes after the results.", "values": {"unscreened_plasma_energy_of_free_electrons_eV": 5.71, "least_unscreened_plasma_energy_over_polarisations_eV": 5.39, "polarisation_of_plasmon_and_onset": "none, as they are those of the mean ε", "lowest_plasmon_eV": null, "interband_onset_eV": null, "reflectance_percent": {"450 nm": 59, "550 nm": 64, "633 nm": 66, "650 nm": 66}, "permittivity_at_633_nm": {"ε1": -11, "ε2": 21}, "interband_ε2": {"0.5 eV": 78, "0.75 eV": 51, "1 eV": 33, "1.25 eV": 28, "1.5 eV": 25, "2 eV": 19, "3 eV": 10, "5 eV": 4.8}, "plasmonic_quality_−ε1/ε2_at_633_nm": 0.53, "colour_CIELAB": {"L*": 84, "a*": 0, "b*": 4, "C*": 4}, "sunlight_absorbed_by_an_opaque_piece_percent": 32, "daylight_through_a_10_nm_film_percent": 24, "width_of_hyperbolic_range_eV": 0.0, "absorption_of_a_small_sphere_in_water_um2_per_um3": {"400 to 700 nm": 18, "700 to 1350 nm": 4.4}, "mean_interband_ε2_from_800_to_2500_nm": 40}, "structure": {"cell": {"a": 2.481, "c": 12.243}, "sites": [["Ni", "3a", 0, 0, 0], ["Cu", "3b", 0, 0, 0.5]], "relaxed_in": "r²SCAN", "starting_structure": "a calculated one from the Materials Project"}, "ground_state": {"method": "r²SCAN", "program": "dft", "energy_above_hull_meV_per_atom": 39, "magnetic_order": "antiferromagnetic", "kind_of_order_is_decided_in_this_method": false}, "notes_on_the_results": {"notes": ["The free electrons' plasma energy is 5.71 eV (5.9 across c and 5.4 along c). The mean ε₁ first rises through zero at 4.83 eV, but with an ε₂ of 4.3 that is too damped to count as a plasmon. With such a loss a zero counts only if its width is under a fifth of its energy, and this one's width is 1.14 eV. The mean ε has no plasmon up to 24 eV.", "Up to 8 eV, the mean ε₂ of the transitions between bands has a local peak of 8.8 at 5.5 eV. It is already over 1 at 0.3 eV, the lowest energy that is looked at, so no onset is given.", "Between 0.5 and 5 eV, a small sphere of it in water absorbs with its most prominent peak at 4.53 eV, where its cross-section for each volume is 86 μm² per μm³ and ε is −1.7 + 4.9i for the polarisation that absorbs most. The sphere's plasmon needs ε₁ near −3.5 and a small ε₂.", "From 5.42 eV to 5.57 eV, ε₁ is negative for one polarisation and positive for another, and that is the widest of several such stretches. But to count as hyperbolic it has to be larger in size than ε₂ in both, and no such range is 0.05 eV wide. Within that stretch it comes nearest at 5.45 eV, where ε is 0.86 + 7.7i across c and −1.3 + 11i along c.", "The remaining notes are on the crystal's structure and ground state.", "The magnetic order is undecided, since the lowest states are too close to rank with confidence. DFT often gives a metal weak moments that the real one lacks, so this one's may not be real."]}, "run_times": {"this_property": ["r²SCAN single point with independent-particle optics (4 atoms, 5,292 k-points, 26 empty bands, spin-polarised): 2.5 min on 16 vCPUs (AMD EPYC)."]}}